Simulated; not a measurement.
{"step": "CH2CHC* → CHCHC* + H*", "face": "Al₃Sc(111)", "about": "Part of a network of reactions for the thermal atomic layer deposition of Al3Sc on itself. The slab was cut from the crystal at rev-vdW-DF2's lattice (a = 4.094 Å), and is 7.3 Å thick, with its lowest 50% of atoms held and Al and Sc outermost. In rev-vdW-DF2 it had the lowest surface energy of 9 endings of 5 low-index faces that aren't polar, each in its smallest cell, at chemical potentials midway between those of the film's equilibria with its two neighbouring solids. In rev-vdW-DF2's tests of this slab with Cl, CO and an adatom, a finer k-mesh than the energies' moved an energy of adsorption by up to 0.03 eV (2.3%), a wider cell (where the site was the same) by 0.04 eV (2.8%), and more held layers by 0.11 eV (7.6%), where the percentages are of those energies' mean size.", "method": "Plane-wave PAW DFT in our DFT code. rev-vdW-DF2 made the structures and vibrations, from starts that learned potentials proposed, and r²SCAN+rVV10, optB88-vdW and RPBE are single points on those structures. optB88-vdW is close kin to rev-vdW-DF2, so their agreement shows little, and RPBE has no dispersion, so it binds large fragments too weakly. A star marks what is adsorbed. Each fragment is alone in its cell on a clean face, where a film that grows is crowded and rough. Energies are electronic, with no zero-point energy unless they say so. The slab is Al48Sc16, with its lowest 32 atoms held, in a cell of 1.16 nm² by 22.5 Å, with a dipole correction. Its k-mesh is 2×2 shifted for structures and 3×3 shifted for energies, which are extrapolated from a Gaussian smearing of 0.2 eV. Each energy had a search for lower electronic states. rev-vdW-DF2's also tested for a magnet, and the other methods have spin only where it found one. Wavenumbers are with the slab held still, so by the reduced mass the stretch of a bond to one of its atoms is too low, by up to about half where that atom is much the lighter. Reactants and products are each at their lowest found, and apart, from runs that aren't among those timed here. Atoms count as bonded within 1.22 times the sum of their covalent radii plus 0.1 Å, and hollows of different stacking aren't told apart.", "search": "The learned potential PET-MAD began 18 scans and 40 guesses with the bonds half made, and refined the lowest, which it also tried at 24 other places. Another learned potential climbed from 32 copies of the lowest tops. DFT tried 2 of the lowest paths, and a lower one may exist. Moves between sites and conformers are taken to be faster than the step. One calculator jumped between all these structures, which is the likely cause of any warning on its trajectory's energy.", "known_errors": ["Against 15 barriers of small molecules on Ru, Rh, Ir and NiAl, derived from measurements (three are those of functionals that match molecular beams, one of them RPBE), the mean absolute error was 0.41 eV (46% of the mean size) in rev-vdW-DF2, 0.50 (55%) in r²SCAN+rVV10, 0.35 (39%) in optB88-vdW and 0.16 (18%) in RPBE. On average rev-vdW-DF2 put the 7 from the gas 0.56 eV (77%) too low, the 5 splittings on the surface 0.29 eV (31%) too low and the 3 recombinations 0.28 eV (22%) too high. In rev-vdW-DF2, 29 differences between them of over 0.2 eV (0.87 on average) were 58% off, and 86% had the right sign. So rev-vdW-DF2 missed our pass mark (0.2 eV and 25%, with differences under 50% off and 85% right in sign). RPBE met it. Trends between faces are barely tested. No measured case had a halogen, a precursor or a large ligand, or was on Mo or a silicide.", "A random 162 steps were searched again on PET-MAD alone, about three times as hard and from another seed. In rev-vdW-DF2 its top was over 0.1 eV lower (about 14% of a typical barrier) in 24, and that much higher in 11. Only 10 of the lower ones were converged saddles that lead to the products, and those were at most 0.5 eV lower.", "As a test of the program alone, VASP made r²SCAN+rVV10 single points on the same structures for 1099 steps of smaller fragments without spin. Its barriers differed from our DFT code's by a mean 0.004 eV (0.6% of their mean size), and by at most 0.03."], "outcome": "The top is a saddle that was converged on DFT's forces, with a negative curvature along its mode. DFT relaxations from its two sides gave the structures before and after it. Those could stop at 0.05 eV/Å, so either may be a shelf and no true minimum.", "top_above_the_reactants_eV": {"rev-vdW-DF2": 0.55, "r²SCAN+rVV10": 0.57, "optB88-vdW": 0.55, "RPBE": 0.64, "range": "0.09 eV, 16% of their mean size (0.02 eV without RPBE)"}, "reaction_energy_eV": {"rev-vdW-DF2": -0.19, "r²SCAN+rVV10": -0.21, "optB88-vdW": -0.22, "RPBE": -0.08, "range": "0.14 eV, 80% of their mean size (0.03 eV without RPBE)", "signs": "agree"}, "rates": {"about": "By transition-state theory, at kT/h over the highest in free energy of the top and the two sides, with no tunnelling, diffusion or count of equivalent paths. Where two fragments meet, a constant is per site, and is to be multiplied by both coverages. The adsorbate's atoms vibrate harmonically on a rigid slab, with imaginary modes and those under 50 cm⁻¹ raised to that, which understates the entropy of what is loosely bound.", "°C": [200, 300, 400], "forward": {"rev-vdW-DF2_zero_point_change_to_the_top_eV": -0.14, "rev-vdW-DF2_prefactor_over_the_top_at_300_°C_per_s": "3.9e+12", "log10_rate_constant_per_s": {"rev-vdW-DF2": [8.2, 9.0, 9.5], "r²SCAN+rVV10": [7.9, 8.8, 9.4], "optB88-vdW": [8.2, 9.0, 9.5], "RPBE": [7.2, 8.1, 8.8], "range": [1.0, 0.9, 0.7], "range_without_RPBE": [0.3, 0.2, 0.1]}}, "backward": {"rev-vdW-DF2_zero_point_change_to_the_top_eV": -0.02, "rev-vdW-DF2_prefactor_over_the_top_at_300_°C_per_s": "8.2e+12", "log10_rate_constant_per_s": {"rev-vdW-DF2": [5.2, 6.6, 7.6], "r²SCAN+rVV10": [4.7, 6.2, 7.2], "optB88-vdW": [4.8, 6.3, 7.3], "RPBE": [5.3, 6.7, 7.7], "range": [0.6, 0.5, 0.5], "range_without_RPBE": [0.5, 0.4, 0.4]}}}, "in_rev-vdW-DF2": {"apart": {"CH2CHC*": "C to 2 Al and 1 Sc; C to 1 Sc; C to 1 Al and 1 Sc", "CHCHC*": "C to 2 Al and 1 Sc; C to 1 Sc; C to 1 Al and 1 Sc", "H*": "H to 2 Al and 1 Sc"}, "along_the_path": {"before": {"eV_against_the_top_on_the_structures_mesh": -0.55, "parting_C4–H6_Å": 1.1, "bonded": "C to 2 Al and 1 Sc; C to 1 Sc; C to 1 Al and 1 Sc"}, "top": {"eV_against_the_top_on_the_structures_mesh": 0.0, "parting_C4–H6_Å": 1.55, "bonded": "C to 2 Al and 1 Sc; C to 1 Sc; C to 1 Al and 1 Sc; H to 1 Al and 1 Sc"}, "after": {"eV_against_the_top_on_the_structures_mesh": -0.53, "parting_C4–H6_Å": 2.67, "bonded": "C to 2 Al and 1 Sc; C to 1 Sc; C to 1 Al and 1 Sc; H to 2 Al and 1 Sc"}}, "at_the_top": {"bonds_to_the_slab_Å": {"C1–Al(s)": [1.97, 2.0], "C1–Sc(s)": [2.27], "C2–Sc(s)": [2.4], "C4–Al(s)": [2.08], "C4–Sc(s)": [2.4], "H6–Al(s)": [1.84], "H6–Sc(s)": [1.97]}, "own_bonds_Å": {"C1–C2": 1.41, "C2–H3": 1.1, "C2–C4": 1.43, "C4–H5": 1.1}, "bader_charge_e": -2.85, "bader_charges_e": {"C1": -1.58, "C2": -0.09, "H3": 0.03, "C4": -0.75, "H5": 0.04, "H6": -0.48}, "work_function_eV": {"clean": 4.43, "with_it": 4.3}, "d_band_centre_of_the_bonded_atoms_when_clean_eV": 1.95, "largest_move_of_a_slab_atom_Å": 0.29, "wavenumbers_cm-1": "813i 233 287 356 375 420 454 665 717 831 982 1049 1186 1204 1308 1351 2946 2983", "structure_Å": "C1 0.00 0.00 1.16; C2 0.64 -0.87 2.07; H3 1.10 -0.47 2.98; C4 0.91 -2.23 1.73; H5 1.29 -2.87 2.54; H6 2.31 -2.32 1.08; Sc(s) 1.68 -0.88 -0.09; Al(s) -1.36 -0.75 -0.10; Al(s) 0.17 1.75 0.27; Al(s) 0.08 -3.34 0.17; Al(s) 3.27 -3.32 -0.14"}}, "run_times": ["a search for a fragment's poses with the learned potential PET-MAD (70 atoms): 553 s on 16 vCPUs (AMD EPYC).", "a search for a step's saddles with the learned potential PET-MAD (70 atoms): 920 s on 16 vCPUs (AMD EPYC).", "rev-vdW-DF2 search for a saddle and its ends in our DFT code, with the learned potential PET-MAD choosing the steps (70 atoms): 359 s on 16 vCPUs (AMD EPYC).", "rev-vdW-DF2 relaxation of a slab in our DFT code (64 atoms): 17 s on 16 vCPUs (AMD EPYC).", "rev-vdW-DF2 single point on a slab in our DFT code, with a search for lower electronic states, 3 runs (64 to 70 atoms): 12 to 160 s each on 16 vCPUs (AMD EPYC).", "r²SCAN+rVV10 single point on a slab in our DFT code, with a search for lower electronic states, 2 runs (64 to 70 atoms): 69 to 75 s each on 16 vCPUs (AMD EPYC).", "optB88-vdW single point on a slab in our DFT code, with a search for lower electronic states, 2 runs (64 to 70 atoms): 29 to 33 s each on 16 vCPUs (AMD EPYC).", "RPBE single point on a slab in our DFT code, with a search for lower electronic states, 2 runs (64 to 70 atoms): 25 to 34 s each on 16 vCPUs (AMD EPYC).", "searches for saddles and their ends with a learned potential, and not DFT (70 atoms): 11 s on one shared H100.", "rev-vdW-DF2 force constants of an adsorbate by finite differences in our DFT code (70 atoms): 468 s on 16 vCPUs (AMD EPYC)."]}